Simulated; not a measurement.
{"formula": "Ca3RuO6", "space_group": "R-3", "property": "relaxed structure and formation energy", "method": {"name": "r²SCAN", "program": "dft", "known_error": "On oxides and halides in our tests, it missed measured formation enthalpies by 0.07 eV per atom and volumes by 1% on average. Its competing phases and elements may have used any of our builds. Put on one zero, their energies agreed within 0.13 meV per atom in nine of ten, but about one magnetic run in fifty ended in another state."}, "notes": ["A learned potential took the relaxation's first steps, and DFT finished it. No distortion of lower symmetry was looked for, except any that an order of spins or orbitals brings, so the crystal may be unstable against one.", "The hull is built from a list of measured and predicted phases of these elements, in the same method. Most of those were relaxed by a learned potential and then loosely by DFT, which in a few left the potential's cell as it was.", "In our tests the cohesive energies of 22 transition metals missed by 0.4 eV per atom on average, and a compound carries its elements' errors in proportion.", "The states at the Fermi level are averaged over about 0.1 eV.", "A label such as Ru1 counts that element's sites, in the structure's order.", "The formation energy is relative to fcc Ca, hcp Ru and O₂ molecules.", "Without a U, r²SCAN can turn an insulating oxide or halide with moments into a metal.", "The calculation leaves out spin–orbit coupling, which is strong on Ru, and can change or remove the moments, and with them the order and any gap.", "r²SCAN can give a metal moments that are too large, or that the real one lacks, and can choose the wrong order."], "caution": "Some of these results are doubtful; see the notes after them.", "structure": {"cell": {"a": 9.33, "c": 10.862}, "sites": [["Ca", "18f", 0.0423, 0.2693, 0.2023], ["Ru", "3a", 0, 0, 0], ["Ru", "3b", 0, 0, 0.5], ["O", "18f", 0.0265, 0.1843, 0.4032], ["O", "18f", 0.027, 0.1791, 0.8964]], "relaxed_in": "r²SCAN", "before_relaxation": {"source": "a calculated one from the Open Quantum Materials Database", "space_group": "R-3", "cell": {"a": 9.336, "c": 10.84}, "sites": [["Ca", "18f", 0.0431, 0.2698, 0.2017], ["Ru", "3a", 0, 0, 0], ["Ru", "3b", 0, 0, 0.5], ["O", "18f", 0.0259, 0.1863, 0.4018], ["O", "18f", 0.0275, 0.181, 0.8952]]}}, "values": {"formation_energy_eV_per_atom": -2.406, "energy_above_hull_meV_per_atom": 10, "cohesive_energy_eV_per_atom": 5.37, "band_gap_eV": 0.0, "states_at_fermi_level_per_eV_per_atom": 0.48, "unenhanced_sommerfeld_coefficient_mJ_per_K2_per_mol_of_atoms": 1.14, "density_g_per_cm3": 3.86, "volume_Å3_per_atom": 13.65, "magnetic_order": "ferromagnetic", "kind_of_order_is_decided_in_this_method": true, "net_moment_μB_per_formula_unit": 2.0, "dimensions_of_bonding": 3, "is_polar": false, "nearest_neighbours_Å": {"Ru–O": 1.92, "Ca–O": 2.3}, "neighbours": {"Ca": "6 O at 2.30 to 2.41 Å", "Ru1": "6 O at 1.92 Å [RuO₆ octahedron]", "Ru2": "6 O at 1.92 Å [RuO₆ octahedron]", "O1": "1 Ru at 1.92 Å and 3 Ca (1 at 2.30, 1 at 2.36 and 1 at 2.41 Å)", "O2": "1 Ru at 1.92 Å and 3 Ca (1 at 2.30, 1 at 2.32 and 1 at 2.33 Å)"}, "shortest_distances_of_other_pairs_Å": {"Ca–Ru": 3.21, "Ca–Ca": 3.41}, "lowest_mixture_of_other_formulas": [{"formula": "Ca4Ru2O9", "space_group": "P2_1/c", "share_of_atoms": 0.75, "formation_energy_eV_per_atom": -2.36, "structure_is_by_analogy": true}, {"formula": "CaO2", "space_group": "C2/c", "share_of_atoms": 0.15, "formation_energy_eV_per_atom": -2.161, "structure_is_from": "OQMD"}, {"formula": "CaO", "space_group": "Fm-3m", "share_of_atoms": 0.1, "formation_energy_eV_per_atom": -3.219, "structure_is_from": "the Materials Project"}], "energy_above_that_mixture_meV_per_atom": 10}, "notes_on_the_results": {"notes": ["Through its 6 O, Ca shares edges with 4 Ca and 2 Ru, and corners with 4 Ca (Ca–O–Ca 112 to 121°) and 2 Ru. Through its 6 O, each Ru shares edges with 6 Ca, and corners with 6 Ca.", "Another structure of this formula, one built by analogy with a form of Ca₃ReO₆, in space group P2_1/c, lies 2 meV per atom below the crystal, which counts as a tie, and its volume is about 7% smaller.", "The relaxed crystal is itself among the listed phases, one from OQMD.", "The Ru ions lie on a symmetry axis and, by a rough count from the net moment, may have their d level partly filled. Uniform strains that split it led to no clearly lower state, but no run started from a Jahn–Teller distortion that alternates from ion to ion. So r²SCAN could have missed a gap that needs such a distortion, or an order of the orbitals or charges."]}, "run_times": {"relaxation_and_ground_state": ["The learned potential PET-MAD, first guess at the structure, which DFT may not use (20 atoms): 19 s on 4 vCPUs (AMD EPYC).", "r²SCAN single point, 8 runs: from 8 s (20 atoms, 108 k-points, light settings) to 99 s (40 atoms, 4×4×4 k-mesh, spin-polarised, light settings) on 4 vCPUs, summing to 4.4 min.", "r²SCAN single point, 2 runs (40 atoms, 54 k-points, spin-polarised, light settings): 4 s each on one H100 GPU.", "r²SCAN single point, 8 runs (spin-polarised): from 18 s (20 atoms, 81 k-points, light settings) to 3.9 min (80 atoms, 128 k-points) on 16 vCPUs, summing to 11 min.", "r²SCAN relaxation, 3 runs (spin-polarised): from 4 s (20 atoms, 128 k-points, 6 steps) to 16 s (80 atoms, 128 k-points, 5 steps) on one H100 GPU, summing to 28 s.", "r²SCAN single point with band energies (20 atoms, 8×8×8 k-mesh, bands at 148 k-points, spin-polarised): 68 s on 16 vCPUs (AMD EPYC).", "r²SCAN single point with band energies (20 atoms, 8×8×8 k-mesh, bands at 28 k-points, spin-polarised): 2.0 min on 4 vCPUs (Intel Xeon 6975P-C).", "Together these used 3.7 vCPU-hours and 36 s of an H100."]}}